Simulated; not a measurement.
{"formula": "Mg2NiIr", "space_group": "P4/mmm", "property": "electric field gradients and quadrupole couplings", "method": {"name": "r²SCAN", "program": "our DFT code", "known_error": "These runs use our DFT code's usual PAW data, as the ground state did."}, "notes": ["The gradients are for atoms at rest. Vzz is the tensor's principal value of largest size. A coupling is the size of eQVzz/h, for the isotope's tabulated quadrupole moment Q (Stone, IAEA, INDC(NDS)-0833, 2021).", "Spin–orbit coupling is left out, which can move the gradients at and beside Ir. In our tests it moved some heavy elements' by next to nothing, and Bi's in Bi₂Se₃ by over half."], "caution": "Some of these results are doubtful; see the notes after them.", "values": {"sites": {"Mg": {"Vzz_1e21_V_per_m2": 1.42, "asymmetry": 0.66, "isotope": "25Mg", "quadrupole_coupling_size_MHz": 6.85, "highest_NQR_line_MHz": 1.92}, "Ni": {"Vzz_1e21_V_per_m2": 1.68, "asymmetry": 0.02, "isotope": "61Ni", "quadrupole_coupling_size_MHz": 6.58, "highest_NQR_line_MHz": 3.29}, "Ir": {"Vzz_1e21_V_per_m2": -7.39, "asymmetry": 0.02, "Vzz_axis": "along c", "isotope": "191Ir", "quadrupole_coupling_size_MHz": 146, "highest_NQR_line_MHz": 72.9}}}, "structure": {"cell": {"a": 4.263, "c": 3.141}, "sites": [["Mg", "2e", 0, 0.5, 0.5], ["Ni", "1a", 0, 0, 0], ["Ir", "1c", 0.5, 0.5, 0]], "relaxed_in": "r²SCAN", "starting_structure": "a calculated one from the Alexandria database"}, "ground_state": {"method": "r²SCAN", "program": "our DFT code", "energy_above_hull_meV_per_atom": 67, "magnetic_order": "antiferromagnetic", "kind_of_order_is_decided_in_this_method": false}, "notes_on_the_results": {"notes": ["By Löwdin's projections in our DFT code, Ir's d orbitals hold 8.69 electrons, and dxy + dx²−y² − (dxz + dyz)/2 − dz² is +0.05, with z along the axis of Vzz. These counts move charge from anions to cations, so they compare only between sites with like neighbours, and to about 0.03 electron. A positive imbalance makes Vzz more positive, but uneven p orbitals, which aren't counted, often outweigh it.", "The gradient at Ir is less sure than the known error says.", "The gradient at Ni is less sure than the known error says. In our repeats of gradients over 0.3 × 10²¹ V/m² that passed our other checks, our DFT code's and VASP's sizes differed by over a quarter at 17 of 48 sites of Ni, against 4% of the sites of most other elements.", "At Mg and Ni, a coarser mesh of k-points may change the gradient by up to a quarter, or by 0.04 × 10²¹ V/m² where it is small.", "The gradients are those of the magnetic state, whose order, uneven filling of the orbitals or slight distortion can give a site a gradient or an asymmetry that the structure's symmetry forbids. Where it makes a site's atoms differ, the largest is given. Vzz runs from −7.39 to −6.67 at Ir. An NQR line leaves out the hyperfine field of that order, which would split it.", "The remaining notes are on the crystal's structure and ground state.", "The magnetic order is undecided, since the lowest states are too close to rank with confidence. DFT often gives a metal weak moments that the real one lacks, so this one's may not be real."]}, "run_times": {"this_property": ["Our DFT code, r²SCAN single point with electric field gradients (16 atoms, 858 k-points, spin-polarised): 1.7 min on 16 vCPUs (Intel Xeon).", "Our DFT code, r²SCAN single point with electric field gradients on a coarser k-mesh as a check (16 atoms, 352 k-points, spin-polarised): 5.7 min on 4 vCPUs (Intel Xeon).", "Our DFT code, r²SCAN single point (16 atoms, 896 k-points, spin-polarised): 89 s on 16 vCPUs (AMD EPYC).", "Together these used 74 vCPU-minutes."]}}